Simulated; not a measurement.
{"formula": "SrCa(CO3)2", "space_group": "Pmc2_1", "property": "point defect", "of": {"defect": "Cl on O's site", "site": ["O", "2b", 0.5, 0.1504, 0.881]}, "method": {"name": "r²SCAN supercell at one k-point, searched from several starting structures in PBEsol, corrected for its size, and set against HSE06's band edges", "program": "VASP 6.6.1, with our DFT code for the band edges and the permittivity, and pydefect 0.10.1 for the correction", "known_error": "Twenty donors' levels were 0.15 eV from measured ones on average, but the seven deeper than 0.1 eV were 0.4 off and the worst 1.4; formation energies were 0.5 eV off for Schottky and Frenkel pairs, nearly all in halides, and a like calculation of neutral oxygen vacancies was 0.8 eV off."}, "notes": ["A charge more negative than −1 would be unusual for this defect, and isn't counted. Its last electrons may be trapped on the host's atoms beside it. Whether a charge more negative than −1 is stable isn't known, since that turns on an energy that this method can't give.", "The remaining notes are on the crystal's structure and ground state.", "The gap in r²SCAN is typically 20 to 30% too narrow, by our tests."], "caution": "Some of these results are doubtful; see the notes after them.", "structure": {"cell": {"a": 5.246, "b": 6.393, "c": 7.343}, "sites": [["Sr", "2a", 0, 0.1115, 0], ["Ca", "2b", 0.5, 0.4823, 0.2947], ["C", "2a", 0, 0.4139, 0.5835], ["C", "2b", 0.5, 0.0383, 0.3222], ["O", "2a", 0, 0.2436, 0.6702], ["O", "2b", 0.5, 0.1504, 0.881], ["O", "4c", 0.211, 0.4923, 0.041], ["O", "4c", 0.2884, 0.1372, 0.2967]], "relaxed_in": "r²SCAN", "starting_structure": "a calculated one from the Materials Project"}, "values": {"host_band_gap_eV": 6.79, "stable_charges": [1, 0, -1], "further_charges_may_be_stable": true, "transition_levels": [{"charges": "+1/0", "above_valence_band_eV": 3.7, "below_conduction_band_eV": 3.08}, {"charges": "0/-1", "above_valence_band_eV": 3.77, "below_conduction_band_eV": 3.01}], "formation_energy_with_fermi_level_at_valence_band_top_eV": {"+1": -0.2, "0": 3.5, "-1": 7.27}, "formation_energy_with_fermi_level_in_mid_gap_eV": 3.19, "growth_for_these_energies": {"favours_the_defect": "most", "chemical_potentials_from_elements_at_0_K_eV": {"Cl": -1.2, "O": -2.05}, "in_equilibrium_with": ["elemental C", "Cl₂ gas at 1000 K and 1 bar", "solid SrCO₃ from the Materials Project", "solid SrCl₂ from the Materials Project"]}, "unpaired_electrons": {"+1": 0, "0": 1, "-1": 0}, "capture_of_a_carrier": {"charge_before": 0, "captures": "hole", "zero_phonon_line_eV": 3.7, "relaxation_energy_eV": 2.57, "mean_phonon_energy_meV": 73, "huang_rhys_factor": 35.0, "classical_barrier_to_nonradiative_capture_eV": 0.12, "emission_peak_if_radiative_eV": 1.13, "emission_width_at_300_K_eV": 1.08}}, "ground_state": {"method": "r²SCAN", "program": "our DFT code", "energy_above_hull_meV_per_atom": 3, "magnetic_order": "none"}, "notes_on_the_results": {"notes": ["Charges from +1 to −3 were calculated, in a supercell of 80 atoms whose images lie 10.5 Å apart. There, at one mean-value k-point, away from Γ, VASP relaxed 20 defect structures with PBEsol, and then, with r²SCAN, the best at each charge that the defect held. A relaxation stops, often at its first step in the second functional, once it is predicted to gain under 4 meV more in the first or 8 meV in the second, and that gain is counted. One that runs out of steps may have up to 50 meV left. The size correction (after Kumagai and Oba) uses a static permittivity of 6.3 to 9.4 by axis. Of three sites it is on the one that is lowest at a charge of +1, by 0.47 and 0.56 eV in PBEsol. Its other charges were started only there, and on another site its levels may differ. Of the four sites that O has, only three were calculated.", "Aligned by the mean electrostatic potential, HSE06's valence-band top lies 0.88 eV below r²SCAN's, and its conduction-band bottom 0.43 eV above r²SCAN's, whose gap is 5.48 eV with the supercell's settings. Unless it is said below, a deep level stays put while those edges move, so its depth changes by that edge's shift.", "At a charge of +1, it has 1 C at 1.82 Å, where O had 1 C at 1.28 Å. At a charge of 0, with one unpaired electron and 54% of the atoms' spin on one C, it has 2 C at 2.32 to 3.02 Å, 2 Ca at 2.65 to 3.23 Å, 2 Sr at 2.80 Å and 2 O at 2.81 Å, where O had 1 C at 1.28 Å, 1 Ca at 2.43 Å, 2 Sr at 2.78 Å and 2 O at 2.91 Å, and lies 0.5 Å off the site, and one C atom has moved 0.8 Å away from the defect's site. At a charge of −1, it has 2 Ca at 2.63 to 2.86 Å, 2 C at 2.64 to 2.71 Å, 9 O at 2.89 to 3.07 Å and 2 Sr at 3.13 Å, where O had 1 C at 1.28 Å, 4 O at 2.24 to 3.10 Å and 1 Ca at 2.43 Å, and lies 2.0 Å off the site. At a charge of −2, with one unpaired electron and 52% of the atoms' spin on one C, it has 2 Ca at 2.57 to 2.93 Å, 2 C at 2.80 to 2.89 Å, 8 O at 2.85 to 3.06 Å and 2 Sr at 3.17 Å, where O had 1 C at 1.28 Å, 4 O at 2.24 to 3.10 Å and 1 Ca at 2.43 Å, and lies 1.8 Å off the site, and one C atom has moved 1.0 Å away from the defect's site. At a charge of −3, it has 2 Ca at 2.68 to 2.93 Å, 3 C at 2.68 to 3.22 Å, 9 O at 2.86 to 3.03 Å and 2 Sr at 3.13 to 3.21 Å, where O had 1 C at 1.28 Å, 3 O at 2.24 to 3.10 Å and 1 Ca at 2.43 Å, and lies 2.0 Å off the site, and one C atom has moved 0.8 Å off its site.", "These energies put the crystal 3 meV per atom above its competing phases of other formulas, which is within the functional's error, so it is taken as level with them, which narrows the chemical potentials' range or fixes them.", "At a charge of 0 the defect can capture a hole from the valence-band top, which frees 3.70 eV. The atoms then move, by 3.6 amu^½ Å in mass-weighted distance, and give 2.57 eV to phonons, so the emission peaks at 1.13 eV. Of that relaxation, 0.44 eV is the correction for the cell's size, mostly for the ions' polarisation beyond it. The motion and its forces are only those within the cell. By the forces that set off that motion, the phonons' mean energy is 73 meV, and so the Huang–Rhys factor is 35. That makes the band 1.02 eV wide at half its height in the cold, and 1.08 eV at 300 K. The two states' parabolas cross 0.12 eV up, which is the classical barrier to capture without light. Any error in HSE06's gap passes into these energies. Stiff modes rule the phonons' mean energy, so the Huang–Rhys factor is a lower bound. The hole is taken from its band's edge, though by this method it first traps itself in this crystal, by 0.97 eV, which would lower the zero-phonon line by as much. In our tests in GaN, this method's emission peaks were 0.15 to 0.9 eV too low.", "At a charge of −3 at least one starting structure didn't settle, or rearranged the whole cell, and is left out.", "These numbers aren't settled, and are only for information. With the Fermi level at the valence-band top, the formation energy came out at 13.38 eV at a charge of −2 and 19.78 eV at −3. Counted from the valence-band top, the runs put the level (−1/−2) at 6.11 eV and the level (−2/−3) at 6.40 eV.", "Cl₂ and O₂ are taken as no richer than at 1000 K and 1 bar, and all else is at 0 K. With the Fermi level less than 0.20 eV above the valence-band top its energy is below zero, so it would form until it had pushed the Fermi level back.", "The charge 0 is stable by only 0.04 eV, which is within this method's error, so it may not be stable at all. At a charge of −1 and −3 it has moved so far that it is really an interstitial beside a vacancy. Only the nearest neighbours are listed, so longer bonds may be left out. HSE06 often makes so wide a gap too narrow, by a few tenths of an eV or, in the widest, by over 2 eV, so levels may lie further from one edge or both than is given, and one just inside the true gap may be missed. The edges' error also passes into the formation energies of charged states, and of those with a shallow or localised carrier."]}, "run_times": {"this_property": ["Our DFT code, r²SCAN single point (20 atoms, 54 k-points): 20 s on 4 vCPUs (AMD EPYC).", "Our DFT code, HSE06 single point with band energies (20 atoms, 24 k-points, bands at 2 k-points): 55 s on 16 vCPUs (AMD EPYC).", "Our DFT code, r²SCAN single point with band energies (20 atoms, 72 k-points, bands at 4 k-points): 20 s on 4 vCPUs (AMD EPYC).", "Our DFT code, r²SCAN DFPT Γ-point phonons, permittivity and Born charges with their ground state (20 atoms, 54 k-points, further k-points of its own for the field's response): 51 s on 16 vCPUs (AMD EPYC).", "pydefect, finite-size charge corrections, 23 runs: 2 to 3 s each on 4 vCPUs (AMD EPYC), summing to 50 s.", "Its runs, timed or not, include those on the perfect crystal, and any on an element, but not those behind its hull of competing phases."]}}